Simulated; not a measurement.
{"formula": "ZnAs2", "space_group": "P2_1/c", "property": "the gap's shift by zero-point motion and by warming, and its slope", "method": {"name": "the gap with temperature, starting from the crystal as relaxed in r²SCAN", "program": "VASP 6.6.1; our DFT code; the learned potential PET-OMAD; the learned potential PET-MAD", "settings": {"functional": "r2SCAN"}, "run_in": "r²SCAN", "by_quantity": ["band gap: r²SCAN's gap plus its shift to 300 K, by r²SCAN's harmonic phonons, and in part a learned potential's expansion of a structure that it relaxed and DFT didn't", "slope of the gap with temperature, zero-point shift of the gap: r²SCAN's harmonic phonons, and in part a learned potential's expansion of a structure that it relaxed and DFT didn't"], "in_general": "Second-order perturbation theory (Allen, Heine and Cardona, non-adiabatic) shifts the ground state's band edges by PBEsol's or r²SCAN's harmonic phonons, corrected for long polar waves. Thermal expansion comes from a learned potential, which relaxes the crystal itself, and its effect from the ground state's method. Anharmonicity, spin–orbit coupling and excitons are omitted. PBE's zero-point shifts mostly lie within 25% of measured ones (Miglio and others, 2020), and slopes are usually too gentle. A run that names no functional takes r²SCAN where the tool allows that for the crystal, and otherwise PBEsol. In our tests on 15 crystals, r²SCAN's zero-point shifts were 40% over measured ones at the median. PBEsol's shifts are ABINIT's or Quantum ESPRESSO 7.5's, with our own pseudopotentials. r²SCAN's are VASP's, from displaced supercells. Our scripts join the sums and work out α, the expansion, supercells' force constants and, outside ABINIT, the longest waves."}, "structure": {"cell": {"a": 9.274, "b": 7.69, "c": 8.015, "beta": 102.48}, "sites": [["Zn", "4e", 0.0817, 0.2493, 0.3946], ["Zn", "4e", 0.3888, 0.6002, 0.2232], ["As", "4e", 0.067, 0.7442, 0.8924], ["As", "4e", 0.2377, 0.5127, 0.4329], ["As", "4e", 0.2434, 0.5082, 0.9364], ["As", "4e", 0.3852, 0.5759, 0.7194]], "relaxed_in": "r²SCAN", "starting_structure": "a measured one from the Crystallography Open Database"}, "values": {"zero-point_shift_of_the_gap_with_r²SCAN's_phonons_in_meV": -41, "shift_of_the_gap_at_300_K_from_the_static_crystal's_with_r²SCAN's_phonons_in_meV": -98, "change_of_the_gap_with_temperature_near_300_K_with_r²SCAN's_phonons_in_meV/K": -0.275, "change_of_the_gap_with_temperature_near_300_K_at_a_fixed_lattice_with_r²SCAN's_phonons_in_meV/K": -0.233, "zero-point_shift_of_the_gap_at_a_fixed_lattice_with_r²SCAN's_phonons_in_meV": -34, "shift_of_the_gap_at_300_K_at_a_fixed_lattice_with_r²SCAN's_phonons_in_meV": -84, "band_gap_at_300_K_with_r²SCAN's_phonons_in_eV": 0.42, "Fröhlich_coupling_α_of_the_more_strongly_coupled_carrier_with_r²SCAN's_phonons": 0.2}, "notes_on_the_results": {"notes": ["The gap with temperature, by the non-adiabatic theory of Allen, Heine and Cardona in VASP, with r²SCAN's electrons and harmonic phonons in the ground state's own cell. Between the ground state's band edges this calculation has a gap of 0.51 eV.", "At a fixed lattice, zero-point motion moves the valence edge (at Γ) by +19 meV and the conduction edge (at Γ) by −15, and so the gap by −34. At 300 K these are +47, −37 and −84 meV.", "For comparison, the long-range field of polar phonons alone would bind a hole by 4 meV (α = 0.16, with ⟨√m⟩² = 0.4 electron masses), and an electron by 2 meV (α = 0.096, with ⟨√m⟩² = 0.15 electron masses). That is Fröhlich's αħω, with ε∞ = 11.5, ε₀ = 12.8 and a mean polar phonon of 22 meV. The Born charges and ε∞ are by perturbation theory in our DFT code, with r²SCAN.", "The phonons' mean energy is 21 meV. The atoms' root mean square displacements along one axis at 0 and 300 K are, in pm: Zn 4.7 and 10.4; As 4.1 and 9.1.", "The thermal expansion is by the quasi-harmonic approximation to first order, in the learned potential PET-OMAD, on a structure that the potential relaxed and DFT didn't. Put on the ground state's own cell, it changes the volume by +0.48% at 0 K and +1.00% at 300 K, by which temperature it has changed a by +0.45%, b by +0.34% and c by +0.21%. In r²SCAN that moves the gap by −6 and −14 meV, with a slope of −0.041 meV/K near 300 K. A second learned potential, PET-MAD, gives its own expansion, likewise of a structure that it relaxed, by which the gap in r²SCAN moves by −6 and −12 meV, with a slope of −0.034 meV/K. Such potentials' expansions are typically 10 to 20% off measurement, and they often err on which axis expands more.", "In all, the gap lies −41 meV from the static crystal's at 0 K, and −98 meV at 300 K. Near 300 K it changes by −0.275 meV/K: −0.233 by vibrations and −0.041 by expansion. With r²SCAN's static gap of 0.52 eV, that leaves 0.42 eV at 300 K.", "The phonons were calculated in one supercell, of 48 atoms and with one wave vector for its electrons, and interpolated to a mesh of 8×10×10, with a correction for longer polar waves. Halving that mesh moves the shifts at 0 and 300 K by 5 and 3 meV, and the slope by 0.01 meV/K."], "on_the_method": {"caveats": ["A second learned potential, PET-MAD, gives its own expansion, likewise of a structure that it relaxed, by which the gap in r²SCAN moves by −6 and −12 meV, with a slope of −0.034 meV/K. Such potentials' expansions are typically 10 to 20% off measurement, and they often err on which axis expands more."]}}, "run_times": {"this_calculation": ["Our DFT code, r²SCAN DFPT permittivity and Born charges with their ground state (24 atoms, 72 k-points, further k-points of its own for the field's response): 11 min on 16 vCPUs (AMD EPYC).", "The learned potential PET-OMAD, relaxation, and quasi-harmonic phonons in supercells (24-atom unit cell): 2.5 min on 16 vCPUs (AMD EPYC).", "Our DFT code, r²SCAN single point, 7 runs (24 atoms, 72 k-points): 13 to 30 s each on 16 vCPUs, summing to 2.1 min.", "Our DFT code, r²SCAN single point with band energies, 8 runs (24 atoms, 40 k-points): from 13 s (bands at 5 k-points) to 28 s (bands at 44 k-points) on 16 vCPUs, summing to 2.5 min.", "The learned potential PET-MAD, relaxation, and quasi-harmonic phonons in supercells (24-atom unit cell): 3.4 min on 16 vCPUs (AMD EPYC)."]}}